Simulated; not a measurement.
{"formula": "Bi2SiO5", "space_group": "Cmc2_1", "property": "relaxed structure and formation energy", "method": {"name": "r²SCAN", "program": "dft", "known_error": "On oxides and halides in our tests, it missed measured formation enthalpies by 0.07 eV per atom and volumes by 1% on average. Its competing phases and elements may have used one too. Put on one zero, their energies agreed within 0.13 meV per atom in nine of ten, but about one magnetic run in fifty ended in another state."}, "notes": ["A learned potential took the relaxation's first steps, and DFT finished it. No distortion of lower symmetry was looked for, except any that an order of spins or orbitals brings, so the crystal may be unstable against one.", "The values with spin–orbit coupling rest on a further run, with no atom moved. All the others leave it out. In our tests on four compounds of Pb, formation energies lay 0.12 eV per atom below measured enthalpies on average without the coupling, and 0.03 below with it.", "The hull is built from a list of measured and predicted phases of these elements, in the same method. Most of those were relaxed by a learned potential and then loosely by DFT, which in a few left the potential's cell as it was.", "Without spin–orbit coupling, which lowers free atoms of Tl, Pb, Bi and Po, the cohesive energy is too high.", "A label such as O1 counts that element's sites, in the structure's order.", "The formation energy is relative to rhombohedral Bi, diamond Si and O₂ molecules.", "With spin–orbit coupling a gap in r²SCAN is usually too narrow, so it needn't be nearer the real one than the gap without."], "structure": {"cell": {"a": 15.236, "b": 5.49, "c": 5.34}, "sites": [["Bi", "8b", 0.1654, 0.2186, 0], ["Si", "4a", 0, 0.3223, 0.4382], ["O", "4a", 0, 0.4777, 0.7036], ["O", "8b", 0.0909, 0.1741, 0.4179], ["O", "8b", 0.2512, 0.4864, 0.2248]], "relaxed_in": "r²SCAN", "before_relaxation": {"source": "a calculated one from the Materials Project", "space_group": "Cmc2_1", "cell": {"a": 15.182, "b": 5.481, "c": 5.326}, "sites": [["Bi", "8b", 0.1653, 0.22, 0], ["Si", "4a", 0, 0.3217, 0.4437], ["O", "4a", 0, 0.475, 0.7113], ["O", "8b", 0.0913, 0.1739, 0.422], ["O", "8b", 0.2498, 0.4893, 0.2295]]}}, "values": {"formation_energy_eV_per_atom": -1.985, "energy_above_hull_meV_per_atom": 11, "cohesive_energy_eV_per_atom": 4.91, "band_gap_eV": 3.31, "gap_is_direct": true, "least_direct_gap_eV": 3.31, "density_g_per_cm3": 7.82, "volume_Å3_per_atom": 13.96, "magnetic_order": "none", "formation_energy_with_spin_orbit_eV_per_atom": -1.865, "band_gap_with_spin_orbit_eV": 2.96, "least_direct_gap_with_spin_orbit_eV": 3.03, "dimensions_of_bonding": 3, "is_polar": true, "nearest_neighbours_Å": {"Si–O": 1.61, "Bi–O": 2.16}, "neighbours": {"Bi": "6 O at 2.16 to 2.55 Å", "Si": "4 O (2 at 1.61, 1 at 1.65 and 1 at 1.67 Å) [SiO₄ tetrahedron, angles 106 to 119°]", "O1": "2 Si at 1.65 and 1.67 Å (170° apart)", "O2": "1 Si at 1.61 Å and 2 Bi at 2.48 and 2.52 Å", "O3": "4 Bi at 2.16 to 2.55 Å"}, "shortest_distances_of_other_pairs_Å": {"Si–Si": 3.31, "Bi–Si": 3.49, "Bi–Bi": 3.59}, "lowest_mixture_of_other_formulas": [{"formula": "Bi4Si3O12", "space_group": "I-43d", "share_of_atoms": 0.742, "formation_energy_eV_per_atom": -2.179, "structure_is_from": "the Materials Project"}, {"formula": "Bi12SiO20", "space_group": "I23", "share_of_atoms": 0.258, "formation_energy_eV_per_atom": -1.469, "structure_is_from": "the Materials Project"}], "energy_above_that_mixture_meV_per_atom": 11}, "notes_on_the_results": {"notes": ["Through its 6 O, Bi shares edges with 6 Bi, and corners with 2 Bi (Bi–O–Bi 115°) and 2 Si. Through its 4 O, Si shares corners with 4 Bi and 2 Si (Si–O–Si 170°).", "Learned potentials relaxed some other structures of this formula and put them higher, and DFT didn't calculate them. The nearest is in space group Pnma, and is estimated to lie about 100 meV per atom higher.", "The relaxed crystal is itself among the listed phases, one from the Materials Project, and the Materials Project or the COD lists a sample in its space group.", "No moments survive from a start with parallel spins.", "The band gap is direct, at Γ.", "Without spin–orbit coupling, a wide gap in r²SCAN of an oxide of Bi is typically within about 10% of the measured edge of absorption."]}, "run_times": {"relaxation_and_ground_state": ["r²SCAN single point, 3 runs (16 atoms): from 11 s (36 k-points) to 26 s (200 k-points) on 4 vCPUs (Intel Xeon 6975P-C), summing to 52 s.", "r²SCAN relaxation (16 atoms, 36 k-points, 7 steps): 19 s on 4 vCPUs (Intel Xeon 6975P-C).", "r²SCAN single point with band energies, 2 runs (16 atoms, 36 k-points): 6 s (bands at 4 k-points) and 21 s (bands at 66 k-points) on 4 vCPUs.", "r²SCAN+SOC single point with band energies, 2 runs (16 atoms, 36 k-points): 51 s (bands at 11 k-points) and 59 s (with a search for the band edges over many further k-points) on 4 vCPUs (Intel Xeon 6975P-C).", "Together these used 14 vCPU-minutes."]}}